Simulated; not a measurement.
{"formula": "Ti2AlN", "space_group": "P6_3/mmc", "property": "relaxed structure and ground state", "method": {"name": "LAK", "program": "VASP 6.6.1", "in_general": "The crystal is relaxed with density functional theory in VASP, a plane-wave PAW code, using LAK, a meta-GGA functional, with spin. DFT starts from a learned potential's guess (PET-MAD or PET-OMat) where that lies near the starting structure, and from the starting structure too where the guess goes far. A few collinear magnetic orders are tried wherever a moment survives, and the relaxation keeps the starting symmetry unless such an order lowers it. All this is at 0 K, for perfectly ordered crystals, without zero-point energy, spin–orbit coupling, a Hubbard U or long-range dispersion forces. VASP gives the energies, forces and stresses, and our own optimiser moves the atoms and the cell, with the stress corrected for the finite cutoff."}, "structure": {"cell": {"a": 2.993, "c": 13.705}, "sites": [["Ti", "4f", "1/3", "2/3", 0.5862], ["Al", "2c", "1/3", "2/3", 0.25], ["N", "2a", 0, 0, 0]], "relaxed_in": "LAK", "starting_structure": "a calculated one from the Materials Project", "before_relaxation": {"space_group": "P6_3/mmc", "cell": {"a": 2.98, "c": 13.624}, "sites": [["Ti", "4f", "1/3", "2/3", 0.5858], ["Al", "2c", "1/3", "2/3", 0.25], ["N", "2a", 0, 0, 0]]}}, "values": {"volume_Å3_per_atom": 13.29, "density_g_per_cm3": 4.27, "formation_energy_eV_per_atom": -1.208, "band_gap_eV": 0.0, "magnetic_order": "none"}, "notes_on_the_results": {"notes": ["Relaxed Ti₂AlN: space group P6_3/mmc, 8 atoms in the primitive cell, 13.29 Å³ per atom, 4.27 g/cm³", "Neighbours: Ti has 3 N at 2.09 Å, 3 Al at 2.83 Å and 9 Ti (3 at 2.93 and 6 at 2.99 Å). Al has 6 Ti at 2.83 Å and 6 Al at 2.99 Å [anticuboctahedron]. N has 6 Ti at 2.09 Å [NTi₆ octahedron].", "Formation energy: −1.208 eV per atom, from ω-Ti (space group P6/mmm, ferrimagnetic in LAK, unlike the real metal; LAK puts this form 16 meV per atom lower than hcp Ti), fcc Al (space group Fm-3m) and N₂ molecules.", "Magnetism: no moments. No lower state came from starting with parallel spins.", "Band gap (LAK): none, so it is a metal. The density of states at the Fermi level, averaged over about 0.1 eV, is 0.46 per eV per atom."]}, "run_times": {"this_calculation": ["VASP, LAK single point, 4 runs (8 atoms): from 86 s (72 k-points, spin-polarised, light settings) to 3.2 min (507 k-points) on 4 vCPUs, summing to 8.7 min.", "The learned potential PET-OMat, finite-difference Hessian to precondition DFT's relaxation, 2 runs (8 atoms): 9 to 10 s each on 4 vCPUs (AMD EPYC).", "VASP, LAK relaxation (8 atoms, 300 k-points, 4 steps): 5.5 min on 4 vCPUs (Intel Xeon).", "VASP, LAK relaxation (8 atoms, 507 k-points, 3 steps): 2.7 min on 16 vCPUs (Intel Xeon).", "VASP, LAK single point with band energies (8 atoms, 507 k-points, bands at 108 k-points): 5.2 min on 4 vCPUs (Intel Xeon).", "Together these used 2.0 vCPU-hours."]}}